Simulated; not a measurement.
{"formula": "Nb5Mo4Pt", "space_group": "P4/mmm", "property": "relaxed structure and formation energy", "method": {"name": "r²SCAN", "program": "dft", "known_error": "On alloys and other crystals with few anions or none in our tests, it missed measured formation enthalpies by 0.05 eV per atom and volumes by 1.5% on average. Its competing phases and elements may have used any of our builds. Put on one zero, their energies agreed within 0.13 meV per atom in nine of ten, but about one magnetic run in fifty ended in another state."}, "notes": ["A learned potential took the relaxation's first steps, and DFT finished it. No distortion of lower symmetry was looked for, except any that an order of spins or orbitals brings, so the crystal may be unstable against one.", "The values with spin–orbit coupling rest on a further run, with no atom moved. All the others leave it out.", "The hull is built from a list of measured and predicted phases of these elements, in the same method. Most of those were relaxed by a learned potential and then loosely by DFT, which in a few left the potential's cell as it was.", "In our tests the cohesive energies of 22 transition metals missed by 0.4 eV per atom on average, and a compound carries its elements' errors in proportion.", "The states at the Fermi level are averaged over about 0.1 eV.", "A label such as Nb1 counts that element's sites, in the structure's order.", "The formation energy is relative to bcc Nb, bcc Mo and fcc Pt.", "Our list of phases has no other structure of this formula, so none was compared."], "structure": {"cell": {"a": 3.243, "c": 15.918}, "sites": [["Nb", "1a", 0, 0, 0], ["Nb", "2g", 0, 0, 0.2009], ["Nb", "2g", 0, 0, 0.3971], ["Mo", "2h", 0.5, 0.5, 0.1004], ["Mo", "2h", 0.5, 0.5, 0.3031], ["Pt", "1d", 0.5, 0.5, 0.5]], "relaxed_in": "r²SCAN", "before_relaxation": {"source": "a calculated one from the Alexandria database", "space_group": "P4/mmm", "cell": {"a": 3.257, "c": 16.01}, "sites": [["Nb", "1a", 0, 0, 0], ["Nb", "2g", 0, 0, 0.2009], ["Nb", "2g", 0, 0, 0.397], ["Mo", "2h", 0.5, 0.5, 0.1003], ["Mo", "2h", 0.5, 0.5, 0.3028], ["Pt", "1d", 0.5, 0.5, 0.5]]}}, "values": {"formation_energy_eV_per_atom": -0.208, "energy_above_hull_meV_per_atom": 47, "cohesive_energy_eV_per_atom": 6.24, "band_gap_eV": 0.0, "states_at_fermi_level_per_eV_per_atom": 0.75, "unenhanced_sommerfeld_coefficient_mJ_per_K2_per_mol_of_atoms": 1.76, "density_g_per_cm3": 10.35, "volume_Å3_per_atom": 16.74, "magnetic_order": "none", "formation_energy_with_spin_orbit_eV_per_atom": -0.207, "band_gap_with_spin_orbit_eV": 0.0, "states_at_fermi_level_with_spin_orbit_per_eV_per_atom": 0.72, "dimensions_of_bonding": 3, "is_polar": false, "nearest_neighbours_Å": {"Nb–Mo": 2.74, "Nb–Pt": 2.82}, "neighbours": {"Nb1": "8 Mo at 2.79 Å and 6 Nb (2 at 3.20 and 4 at 3.24 Å)", "Nb2": "8 Mo (4 at 2.80 and 4 at 2.81 Å) and 6 Nb (1 at 3.12, 1 at 3.20 and 4 at 3.24 Å)", "Nb3": "4 Mo at 2.74 Å, 4 Pt at 2.82 Å and 6 Nb (1 at 3.12, 4 at 3.24 and 1 at 3.28 Å)", "Mo1": "8 Nb (4 at 2.79 and 4 at 2.80 Å) and 6 Mo (1 at 3.20, 1 at 3.23 and 4 at 3.24 Å)", "Mo2": "8 Nb (4 at 2.74 and 4 at 2.81 Å), 1 Pt at 3.13 Å and 5 Mo (1 at 3.23 and 4 at 3.24 Å)", "Pt": "8 Nb at 2.82 Å, 2 Mo at 3.13 Å and 4 Pt at 3.24 Å"}, "lowest_mixture_of_other_formulas": [{"formula": "Nb2Mo3", "space_group": "I4/mmm", "share_of_atoms": 0.667, "formation_energy_eV_per_atom": -0.128, "structure_is_by_analogy": true}, {"formula": "Nb3Pt", "space_group": "Pm-3n", "share_of_atoms": 0.267, "formation_energy_eV_per_atom": -0.457, "structure_is_from": "the Materials Project"}, {"formula": "NbPt", "space_group": "P4/mmm", "share_of_atoms": 0.067, "formation_energy_eV_per_atom": -0.71, "structure_is_by_analogy": true}], "energy_above_that_mixture_meV_per_atom": 47}, "notes_on_the_results": {"notes": ["No lower state came from starting with parallel or opposed spins."]}, "run_times": {"relaxation_and_ground_state": ["The learned potential PET-MAD, first guess at the structure, which DFT may not use (10 atoms): 15 s on 4 vCPUs (AMD EPYC).", "r²SCAN single point, 7 runs (10 atoms): from 11 s (256 k-points, light settings) to 30 s (256 k-points, spin-polarised, light settings) on 4 vCPUs (AMD EPYC), summing to 2.1 min.", "r²SCAN single point, 4 runs (20 atoms, 128 k-points, spin-polarised, light settings): 9 to 16 s each on 16 vCPUs (AMD EPYC), summing to 52 s.", "r²SCAN relaxation (10 atoms, 256 k-points, 5 steps): 9 s on 16 vCPUs (AMD EPYC).", "r²SCAN single point with band energies (10 atoms, 288 k-points, bands at 141 k-points): 8 s on 16 vCPUs (AMD EPYC).", "r²SCAN single point with density of states (10 atoms, 162 k-points, 1,296-point k-mesh for the density of states): 25 s on 4 vCPUs (AMD EPYC).", "r²SCAN+SOC single point with density of states (10 atoms, 162 k-points, 1,296-point k-mesh for the density of states): 24 s on 16 vCPUs (AMD EPYC).", "Together these used 36 vCPU-minutes."]}}